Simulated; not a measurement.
{"formula": "Ba7Pt3", "space_group": "P6_3mc", "property": "orbital make-up of the electronic states", "method": {"name": "r²SCAN, with Löwdin's projections of the states", "program": "our DFT code", "known_error": "In our tests on 61 crystals, our DFT code and VASP agreed within 0.05 eV on a centre and 1 point on a share nine times in ten, but another choice of orbitals often changes a share by 10 to 60% of itself, and typically moves a centre by 0.1 eV, or by 0.3 for an early metal's d and 0.7 for a metal's p."}, "notes": ["Our DFT code projects the states on free atoms' orbitals, made orthogonal by Löwdin's method, and our own script averages over energy, so counts and shares are approximate.", "A shell's centre is the mean energy of the middle 80% of its filled states, over all its element's atoms, and its marks are the means around their 10% and 90% points. Its count includes its share of the bonds, so a formally empty shell has one too.", "Energies are from the Fermi level, and states are counted down to −12 eV, or −17 for Ba 5p. A shell may have gaps between its marks, so its centre is a mean and needn't be a level. Weight in a distant band can pull a mark far out, and the centre too.", "Densities of states are of both spins, and are converged to about 5%, except beside narrow peaks and in dips. Those at the Fermi level are averaged over about 0.1 eV, so beside a steep edge they take in its tail.", "The rest of the states lies in shells that aren't named, such as most elements' outer s, or in no orbital, as between the atoms. Most metals' empty p shells aren't projected on, so their neighbours' counts and shares take in part of that weight.", "The empty d shell of Ba is projected on for the shares, and not for the counts.", "The d shell of Ba is wide enough to take in part of the neighbours' states, so its weight at the Fermi level can be too high.", "These states are calculated without spin–orbit coupling, which would split Ba 5p and Pt 5d."], "caution": "The crystal's structure or ground state is in some doubt; see the notes after the results.", "structure": {"cell": {"a": 11.172, "c": 7.453}, "sites": [["Ba", "2b", "1/3", "2/3", 0], ["Ba", "6c", 0.1239, 0.8761, 0.221], ["Ba", "6c", 0.4595, 0.5405, 0.5648], ["Pt", "6c", 0.1895, 0.8105, 0.8141]], "relaxed_in": "r²SCAN", "starting_structure": "a calculated one from the Open Quantum Materials Database"}, "values": {"filled_shells": {"Ba 5p": {"electrons_per_atom": 6.0, "centre_eV": -14.27, "lower_mark_eV": -14.7, "upper_mark_eV": -13.9}, "Pt 5d": {"electrons_per_atom": 9.5, "centre_eV": -2.79, "lower_mark_eV": -3.0, "upper_mark_eV": -2.6}}, "states_at_the_fermi_level_per_eV_per_atom": 0.65, "mean_states_per_eV_per_atom_in_ranges_from_the_fermi_level": {"−1.5 to 0 eV": 0.53, "−0.3 to 0 eV": 0.74, "0 to 0.3 eV": 0.72, "0 to 1.5 eV": 1.2}, "shares_at_the_fermi_level_percent": {"Ba 5d": 71, "Pt 5d": 4, "the rest": 25}, "states_at_the_fermi_level_per_eV_per_atom_of_its_element": {"Ba 5d": 0.65, "Pt 5d": 0.089}}, "ground_state": {"method": "r²SCAN", "program": "our DFT code", "energy_above_hull_meV_per_atom": 64, "magnetic_order": "ferromagnetic", "kind_of_order_is_decided_in_this_method": false}, "notes_on_the_results": {"notes": ["Within 1.5 eV of the Fermi level the density of states, per eV and atom and averaged over about 0.1 eV, is highest (1.60) at +1.35 eV. Unaveraged, it is under 0.002, as in a gap or a very light band, from about −2.51 to −1.31 eV.", "The remaining notes are on the crystal's structure and ground state.", "Another structure of this formula, one built by analogy with a form of Sr₇Pt₃, in space group Pnma, lies 12 meV per atom below the crystal.", "The magnetic order is undecided, since no order with opposed spins was tried. DFT often gives a metal weak moments that the real one lacks, so this one's may not be real."]}, "run_times": {"this_property": ["Our DFT code, r²SCAN single point with density of states, 2 runs (20 atoms, 80 k-points, 441-point k-mesh for the density of states, spin-polarised): 2.5 to 6.8 min each on 16 vCPUs.", "Of these, the runs added for the analysis of the shells (methods run: r²SCAN) used 41 vCPU-minutes.", "Of these, the runs added for the analysis of the Fermi level (methods run: r²SCAN) used 1.8 vCPU-hours.", "A calculation may also rest on runs that weren't added for it."]}}